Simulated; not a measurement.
{"formula": "NiRhPt2", "space_group": "Cmmm", "property": "orbital make-up of the electronic states", "method": {"name": "r²SCAN, with Löwdin's projections of the states", "program": "our DFT code", "known_error": "In our tests on 61 crystals, our DFT code and VASP agreed within 0.05 eV on a centre and 1 point on a share nine times in ten, but another choice of orbitals often changes a share by 10 to 60% of itself, and typically moves a centre by 0.1 eV, or by 0.3 for an early metal's d and 0.7 for a metal's p."}, "notes": ["Our DFT code projects the states on free atoms' orbitals, made orthogonal by Löwdin's method, and our own script averages over energy, so counts and shares are approximate.", "A shell's centre is the mean energy of the middle 80% of its filled states, over all its element's atoms, and its marks are the means around their 10% and 90% points. Its count includes its share of the bonds, so a formally empty shell has one too.", "Energies are from the Fermi level, and states are counted down to −12 eV. A shell may have gaps between its marks, so its centre is a mean and needn't be a level. Weight in a distant band can pull a mark far out, and the centre too.", "Densities of states are of both spins, and are converged to about 5%, except beside narrow peaks and in dips. Those at the Fermi level are averaged over about 0.1 eV, so beside a steep edge they take in its tail.", "The rest of the states lies in shells that aren't named, such as most elements' outer s, or in no orbital, as between the atoms. Most metals' empty p shells aren't projected on, so their neighbours' counts and shares take in part of that weight.", "These states are calculated without spin–orbit coupling, which would split Pt 5d.", "The remaining notes are on the crystal's structure and ground state.", "r²SCAN can give a metal moments that are too large, or that the real one lacks, and can choose the wrong order."], "structure": {"cell": {"a": 5.393, "b": 7.64, "c": 2.71}, "sites": [["Ni", "2a", 0, 0, 0], ["Rh", "2b", 0.5, 0, 0], ["Pt", "4f", 0.25, 0.25, 0.5]], "relaxed_in": "r²SCAN", "starting_structure": "a calculated one from the Alexandria database"}, "values": {"filled_shells": {"Ni 3d": {"electrons_per_atom": 8.7, "centre_eV": -2.17, "lower_mark_eV": -4.3, "upper_mark_eV": -0.6}, "Rh 4d": {"electrons_per_atom": 8.2, "centre_eV": -2.89, "lower_mark_eV": -5.8, "upper_mark_eV": -0.6}, "Pt 5d": {"electrons_per_atom": 8.9, "centre_eV": -3.72, "lower_mark_eV": -6.1, "upper_mark_eV": -1.0}}, "states_at_the_fermi_level_per_eV_per_atom": 0.92, "mean_states_per_eV_per_atom_in_ranges_from_the_fermi_level": {"−1.5 to 0 eV": 1.42, "−0.3 to 0 eV": 1.08, "0 to 0.3 eV": 0.89, "0 to 1.5 eV": 0.71}, "shares_at_the_fermi_level_percent": {"Pt 5d": 38, "Rh 4d": 32, "Ni 3d": 24, "the rest": 7}, "states_at_the_fermi_level_per_eV_per_atom_of_its_element": {"Ni 3d": 0.88, "Rh 4d": 1.16, "Pt 5d": 0.7}}, "ground_state": {"method": "r²SCAN", "program": "our DFT code", "energy_above_hull_meV_per_atom": 1, "magnetic_order": "ferromagnetic"}, "notes_on_the_results": {"notes": ["Within 1.5 eV of the Fermi level the density of states, per eV and atom and averaged over about 0.1 eV, is highest (1.80) at −0.95 eV. Within 1.5 eV of the Fermi level it is lowest (0.29) at the upper end of that range."]}, "run_times": {"this_property": ["Our DFT code, r²SCAN single point with density of states (4 atoms, 832 k-points, 5,400-point k-mesh for the density of states, spin-polarised): 31 s on 16 vCPUs (AMD EPYC)."]}}